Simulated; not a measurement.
{"formula": "Ba2CoSi2O7", "space_group": "C2/c", "property": "band gap", "method": {"name": "HSE06, without phonons or spin–orbit coupling", "program": "dft", "known_error": "In our tests on 44 magnetic insulators of 3d metals, HSE06 missed the measured gap, mostly an edge of absorption, by 0.7 eV on average, and was usually too wide."}, "notes": ["Excitations within a partly filled d shell can absorb light far below this gap.", "Coordinates of k are in the reciprocal axes of the conventional cell.", "The remaining notes are on the crystal's structure and ground state.", "r²SCAN+U can choose the wrong magnetic order, or give one to a crystal that really has none."], "structure": {"cell": {"a": 8.469, "b": 10.742, "c": 8.485, "beta": 111.44}, "sites": [["Ba", "8f", 0.2265, 0.0419, 0.4737], ["Co", "4e", 0, 0.7423, 0.25], ["Si", "8f", 0.1135, 0.2823, 0.1378], ["O", "4e", 0, 0.3332, 0.25], ["O", "8f", 0.0272, 0.353, 0.9565], ["O", "8f", 0.1099, 0.1329, 0.1321], ["O", "8f", 0.2001, 0.1563, 0.7637]], "relaxed_in": "r²SCAN+U (U = 2.3 eV on Co)", "starting_structure": "a measured one from the Crystallography Open Database"}, "values": {"band_gap_eV": 4.74, "gap_type": "indirect", "valence_top_at": "zone-boundary point k = (0.5, 0.5, −0.5)", "conduction_bottom_at": "Γ", "least_direct_gap_eV": 4.8, "least_direct_gap_at": "Γ", "sizes_of_the_largest_moments_within_atomic_spheres_μB": {"Co": 2.53}}, "ground_state": {"method": "r²SCAN+U", "program": "dft", "energy_above_hull_meV_per_atom": 0, "band_gap_eV": 3.94, "magnetic_order": "antiferromagnetic"}, "run_times": {"this_property": ["HSE06 single point with band energies (24 atoms, 18 k-points, bands at 2 k-points, spin-polarised): 69 s on 16 vCPUs (AMD EPYC)."]}}